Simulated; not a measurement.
{"material": "amorphous Si₇₀N₁₈B₁₂ at 2.525 g/cm³", "family": "covalent amorphous films", "design": {"base": "Si", "second": "N", "second_percent": 18, "third": "B", "third_percent": 12, "fourth": null, "fourth_percent": 0, "packing": 101}, "nominal_atomic_percent": {"B": 12.0, "N": 18.0, "Si": 70.0}, "method": "One cell of this glass, which learned potentials quenched from the melt and DFT then relaxed. One cell's values scatter about the glass's. Springs hindered gas molecules from forming while it was hot, and where there is Si they also hinder any O from bonding to C or H. The density is an input. So fast a quench leaves far more dangling bonds than a real film has, and the composition may really crystallise or unmix. VASP then calculated the cells in r²SCAN+rVV10 at one k-point, without spin. A cell counts as relaxed if no force is over 0.15 eV/Å. A learned potential proposes how the ions follow a strain or a field, and directions in which it slides are pinned. That can leave one cell's modulus a fifth too high. The moduli are Voigt's averages, an upper bound. Neighbours are counted within 0.4 Å of the sum of their covalent radii but not across four-membered rings, and their means are over the atoms other than hydrogen. The mean bond length averages each kind of bond's median, and leaves out bonds to hydrogen. The formation energy is from the elements' crystals and molecules, whose runs had their own cutoff and k-meshes, with no correction. The electrons' responses are plain r²SCAN's. The spectrum is of independent electrons on a finer mesh, with the empty bands raised by HSE06's shift. The index is at 633 nm, from ε∞ in a finite field, with that spectrum's dispersion. A defect's absorption can pull a cell's index below √ε∞.", "check_against_measurements": {"summary": "Against measurements on deposited films, at their measured densities, this method's mean error, and its root-mean-square error in a change, were: Young's modulus 15% high and 31% (9 cases, and 4 with no value); index 31% high and 76% (10 cases, and 7 with no value); dielectric constant κ 4% low and 23% (13 cases, and 1 with no value). Over amorphous materials of all sorts, they were 1% high and 2% for 50 bond lengths, and 1% high and 13% for 53 coordination numbers. The index did no better than predicting no change. No formation energy or thermal conductivity was compared.", "properties": {"Young's modulus": {"bar": "missed, with an error in a change of 31%, against a bar of 22% and 143% for predicting no change", "least_change_taken_as_resolved": "37%"}, "dielectric constant κ": {"bar": "missed, with an error in a change of 23%, against a bar of 15% and 40% for predicting no change", "least_change_taken_as_resolved": "27%"}, "mean bond length": {"bar": "missed, with an error in a change of 2.7% among films, against a bar of 2% and 22% for predicting no change", "least_change_taken_as_resolved": "4%"}, "mean coordination number": {"bar": "missed, with an error in a change of 13% (15% among films), against a bar of 10% and 69% for predicting no change", "least_change_taken_as_resolved": "17%"}}, "failed": {"refractive index": "an error in a change of 76%, against a bar of 3.5% and 18% for predicting no change"}}, "atoms_in_the_cell": {"B": 12, "N": 18, "Si": 70}, "density_g_per_cm3": 2.525, "youngs_modulus_gpa": 149.669, "mean_coordination": 3.88, "mean_bond_length_angstrom": 2.113, "formation_energy_ev_per_atom": -0.058, "pressure_gpa": 0.374, "bulk_modulus_gpa": 101.486, "shear_modulus_gpa": 59.667, "failures": [], "structure_from_the_learned_potential": {"cubic_cell_side_angstrom": 11.558, "positions_angstrom": {"B": [[6.772, 4.795, 7.041], [6.64, 6.17, 5.82], [9.824, 1.048, 3.895], [6.075, 10.085, 1.531], [7.133, 4.444, 5.278], [5.274, 6.881, 5.036], [10.34, 8.434, 7.682], [7.616, 10.788, 6.941], [7.293, 11.305, 1.296], [1.849, 7.755, 9.019], [4.667, 4.286, 10.122], [5.336, 5.805, 10.064]], "N": [[2.381, 8.672, 1.351], [3.417, 9.051, 4.102], [10.371, 1.079, 2.482], [1.436, 8.187, 5.866], [8.575, 8.255, 10.444], [7.627, 1.018, 1.868], [8.167, 10.849, 0.211], [6.259, 6.521, 10.954], [11.439, 4.758, 0.86], [4.647, 7.312, 1.909], [6.471, 9.929, 9.753], [6.606, 8.808, 0.821], [4.737, 10.097, 1.998], [4.149, 8.182, 10.771], [5.057, 6.476, 8.679], [9.045, 3.354, 1.431], [1.562, 8.694, 10.185], [8.651, 1.988, 4.14]], "Si": [[4.057, 3.942, 3.836], [3.855, 7.757, 9.063], [7.691, 1.229, 7.375], [4.745, 8.778, 5.285], [0.223, 0.158, 2.05], [8.805, 4.754, 10.269], [11.361, 3.852, 4.079], [11.217, 1.858, 5.313], [6.335, 2.865, 6.357], [9.021, 0.563, 10.857], [8.352, 7.038, 5.04], [8.651, 4.684, 7.898], [10.222, 4.458, 2.074], [0.772, 8.415, 7.434], [5.43, 0.745, 4.349], [5.338, 7.634, 0.327], [10.804, 10.908, 9.941], [1.089, 4.257, 7.472], [0.156, 9.823, 3.427], [2.125, 11.008, 6.862], [8.093, 9.255, 4.054], [11.467, 7.543, 3.066], [4.725, 1.014, 0.218], [2.8, 9.165, 11.285], [7.606, 7.94, 2.248], [0.359, 7.559, 10.722], [7.568, 4.082, 0.757], [11.446, 5.349, 5.849], [3.734, 8.734, 2.427], [9.6, 10.159, 6.807], [2.912, 11.439, 10.799], [0.178, 2.189, 8.154], [2.002, 3.425, 2.91], [1.954, 9.552, 4.925], [3.525, 5.91, 4.97], [6.648, 7.014, 7.815], [5.814, 6.693, 3.107], [11.474, 11.4, 7.751], [0.733, 0.424, 11.351], [2.135, 1.066, 2.982], [9.209, 1.65, 1.342], [1.649, 4.879, 1.11], [4.983, 4.691, 8.123], [11.072, 4.47, 10.733], [5.742, 11.521, 9.879], [7.752, 6.782, 10.0], [9.775, 6.629, 6.858], [1.211, 5.613, 9.415], [9.365, 6.515, 2.859], [0.823, 2.558, 10.368], [4.276, 0.228, 2.374], [7.137, 1.892, 3.29], [10.118, 8.629, 9.683], [4.125, 2.352, 5.589], [6.532, 9.516, 8.035], [1.311, 7.241, 1.299], [5.857, 2.952, 11.021], [9.876, 10.632, 4.547], [6.497, 10.417, 5.245], [9.633, 2.571, 7.187], [4.244, 9.471, 7.526], [6.344, 4.285, 3.173], [7.536, 9.474, 11.002], [1.976, 1.241, 5.326], [7.304, 1.658, 9.64], [1.322, 6.785, 4.846], [2.657, 4.182, 10.609], [8.904, 3.446, 5.031], [3.241, 4.336, 6.656], [3.697, 0.056, 8.586]]}}, "structure_relaxed_by_dft": {"cubic_cell_side_angstrom": 11.558, "positions_angstrom": {"B": [[6.777, 4.836, 7.048], [6.632, 6.177, 5.808], [9.792, 1.023, 3.884], [6.085, 10.088, 1.539], [7.099, 4.437, 5.297], [5.3, 6.93, 5.036], [10.31, 8.444, 7.684], [7.632, 10.781, 6.938], [7.296, 11.314, 1.301], [1.819, 7.618, 9.031], [4.648, 4.256, 10.137], [5.327, 5.782, 10.093]], "N": [[2.386, 8.658, 1.335], [3.413, 9.078, 4.122], [10.363, 1.075, 2.475], [1.405, 8.206, 5.887], [8.575, 8.261, 10.457], [7.628, 1.045, 1.85], [8.166, 10.871, 0.206], [6.254, 6.518, 10.953], [11.458, 4.756, 0.854], [4.644, 7.327, 1.921], [6.491, 9.965, 9.74], [6.603, 8.812, 0.813], [4.736, 10.108, 2.005], [4.142, 8.169, 10.761], [5.084, 6.447, 8.694], [9.041, 3.377, 1.454], [1.564, 8.669, 10.149], [8.635, 1.978, 4.14]], "Si": [[4.047, 3.997, 3.888], [3.828, 7.68, 9.07], [7.697, 1.212, 7.401], [4.763, 8.818, 5.291], [0.222, 0.151, 2.043], [8.8, 4.736, 10.291], [11.4, 3.845, 4.026], [11.222, 1.857, 5.297], [6.314, 2.872, 6.444], [9.019, 0.586, 10.844], [8.355, 7.078, 5.03], [8.645, 4.709, 7.919], [10.24, 4.482, 2.07], [0.696, 8.196, 7.443], [5.439, 0.772, 4.321], [5.326, 7.634, 0.325], [10.78, 10.902, 9.903], [1.101, 4.236, 7.443], [0.193, 9.828, 3.43], [2.113, 11.119, 6.794], [8.061, 9.282, 4.021], [11.495, 7.552, 3.058], [4.697, 1.012, 0.201], [2.797, 9.164, 11.261], [7.603, 7.937, 2.229], [0.354, 7.552, 10.713], [7.546, 4.134, 0.814], [11.476, 5.335, 5.819], [3.721, 8.749, 2.436], [9.62, 10.162, 6.765], [2.886, 11.423, 10.784], [0.204, 2.182, 8.14], [2.019, 3.461, 2.9], [1.963, 9.579, 4.979], [3.531, 5.988, 4.967], [6.686, 6.982, 7.849], [5.818, 6.701, 3.101], [11.473, 11.419, 7.714], [0.701, 0.377, 11.339], [2.113, 1.098, 2.969], [9.22, 1.671, 1.333], [1.676, 4.884, 1.077], [4.94, 4.668, 8.146], [11.066, 4.439, 10.726], [5.774, 0.009, 9.862], [7.775, 6.776, 10.039], [9.79, 6.616, 6.836], [1.199, 5.556, 9.424], [9.381, 6.535, 2.859], [0.81, 2.513, 10.375], [4.274, 0.252, 2.364], [7.135, 1.929, 3.253], [10.114, 8.629, 9.679], [4.162, 2.338, 5.563], [6.554, 9.514, 8.034], [1.329, 7.223, 1.28], [5.865, 2.965, 11.068], [9.885, 10.601, 4.519], [6.497, 10.451, 5.241], [9.621, 2.579, 7.267], [4.262, 9.349, 7.546], [6.329, 4.32, 3.208], [7.54, 9.493, 11.0], [1.952, 1.335, 5.337], [7.325, 1.73, 9.661], [1.333, 6.803, 4.84], [2.656, 4.112, 10.592], [8.873, 3.364, 5.125], [3.25, 4.415, 6.62], [3.723, 11.442, 8.57]]}}, "run_times": ["melt and quenches on learned NEPs in LAMMPS, and an anneal on PET-MAD-S 1.6, 6 runs (100 atoms): 3,446 to 3,553 s each on 4 vCPUs (AMD EPYC).", "r²SCAN+rVV10 relaxation in VASP, 6 runs (100 atoms): 480 to 857 s each on 16 vCPUs (AMD EPYC, Intel Xeon).", "r²SCAN response to a field in VASP, with no result, 2 runs: 76 to 90 s each on 16 vCPUs (AMD EPYC).", "r²SCAN+rVV10 elastic constants in VASP, 6 runs (100 atoms): 993 to 1,242 s each on 16 vCPUs (AMD EPYC).", "HSE06 levels in VASP, 4 runs (100 atoms): 100 to 196 s each on 16 vCPUs (AMD EPYC, Intel Xeon).", "r²SCAN optical spectrum in VASP, 4 runs (100 atoms): 436 to 765 s each on 16 vCPUs (AMD EPYC, Intel Xeon).", "r²SCAN response to a field in VASP, 2 runs (100 atoms): 2,138 to 3,204 s each on 16 vCPUs (AMD EPYC).", "r²SCAN+rVV10 force constants in VASP, 2 runs (100 atoms): 914 to 936 s each on 16 vCPUs (AMD EPYC)."]}